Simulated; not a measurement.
{"formula": "BaAuBi", "space_group": "P6_3/mmc", "property": "Bader charges", "method": {"name": "r²SCAN+rVV10, with Bader's analysis of the density", "program": "our DFT code", "known_error": "In our tests on over 100 crystals, our DFT code's and VASP's mean charges of an element differed by 0.01 e in the median, and by about 0.3 e at most, in perchlorates, where our DFT code's match a calculation with all the electrons."}, "notes": ["A Bader charge is not an oxidation state: in a salt it's usually smaller, and in an alloy it also counts how the atoms share the space.", "Our own script averages the atoms' charges, and gives any maximum of the density on a bond between two like atoms of a non-metal or metalloid to those atoms.", "Electrons between the atoms, as in an electride, count as an atom's unless the density has a maximum there.", "The values leave out spin–orbit coupling."], "caution": "The crystal's structure or ground state is in some doubt; see the notes after the results.", "structure": {"cell": {"a": 4.906, "c": 9.28}, "sites": [["Ba", "2a", 0, 0, 0], ["Au", "2c", "1/3", "2/3", 0.25], ["Bi", "2d", "1/3", "2/3", 0.75]], "relaxed_in": "r²SCAN+rVV10", "starting_structure": "a calculated one from the Open Quantum Materials Database"}, "values": {"mean_charges_e": {"Ba": 1.35, "Au": -0.82, "Bi": -0.53}, "mean_basin_volumes_Å3": {"Ba": 28.2, "Au": 31.6, "Bi": 37.0}}, "ground_state": {"method": "r²SCAN+rVV10", "program": "our DFT code", "energy_above_hull_meV_per_atom": 0, "magnetic_order": "none"}, "notes_on_the_results": {"notes": ["The remaining notes are on the crystal's structure and ground state.", "Learned potentials relaxed some other structures of this formula and put them higher, and DFT didn't calculate them, so one may still be lower."]}, "run_times": {"this_property": ["Our DFT code, r²SCAN+rVV10 single point with Bader charges (6 atoms, 600 k-points): 21 s on 4 vCPUs (AMD EPYC)."]}}